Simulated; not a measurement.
{"formula": "LiGe2O2(AsO4)", "space_group": "C2/c", "property": "refractive index and optical absorption", "method": {"name": "r²SCAN by independent particles, moved to HSE06's gap, without excitons, local fields, phonons or spin–orbit coupling", "program": "dft", "known_error": "In our tests on 54 crystals with direct gaps over 1.2 eV, it missed the refractive index measured below the gap by 3% on average, while Abbe numbers were about a quarter too high, and absorption near the edge was often only half the measured."}, "notes": ["Local fields, which are strong in a molecule or a molecular ion, would lower the index most along its bonds, and can halve the birefringence.", "Coordinates of k are in the reciprocal axes of the conventional cell.", "The remaining notes are on the crystal's structure and ground state.", "The gap in r²SCAN is typically 20 to 30% too narrow, by our tests."], "values": {"refractive_index_at_long_wavelengths": 1.88, "electronic_permittivity": 3.52, "refractive_index_at_589_nm": 1.91, "refractive_index_at_589_nm_by_polarisation": {"along b": 1.85, "at 27° from a": 1.88, "at 43° from c": 2.0}, "birefringence_at_long_wavelengths": 0.128, "birefringence_at_589_nm": 0.143, "abbe_number": 36, "onset_of_direct_absorption_at_1_per_μm_eV": 4.88, "onset_above_band_gap_eV": 0.21, "onset_of_direct_absorption_at_10_per_μm_eV": 5.14, "direct_absorption_at_589_nm_per_μm": 0, "efficiency_of_an_ideal_solar_cell_0.5_μm_thick_by_direct_absorption_percent": 0.0}, "structure": {"cell": {"a": 10.077, "b": 8.828, "c": 5.453, "beta": 106.18}, "sites": [["Li", "4e", 0, 0.1033, 0.25], ["Ge", "8f", 0.2135, 0.4006, 0.2289], ["As", "4e", 0, 0.7468, 0.25], ["O", "8f", 0.1032, 0.1085, 0.651], ["O", "8f", 0.1311, 0.2316, 0.1177], ["O", "8f", 0.161, 0.4565, 0.4969]], "relaxed_in": "r²SCAN", "starting_structure": "a calculated one from the Alexandria database"}, "ground_state": {"method": "r²SCAN", "program": "dft", "energy_above_hull_meV_per_atom": 49, "magnetic_order": "none"}, "notes_on_the_results": {"notes": ["Every transition is moved up by 0.93 eV, which makes the least direct gap 4.68 eV, as in HSE06. That is also its band gap, to within 0.02 eV.", "The transition across r²SCAN's least direct gap, at the zone-boundary point k = (1, 0, 0), is forbidden or nearly so: its Kane energy 2|p|²/m is under 0.01 eV. The first transition at that point whose mean Kane energy is 1 eV or more lies 0.19 eV higher.", "Some polarisation reaches 1 per μm at 4.86 eV, and at 5.07 eV all of them do, a spread of 0.22 eV. The first polarisation lies at 33° from a and the last at 16° from c, 89° apart.", "Up to 12 eV, the mean ε₂, smoothed by 0.1 eV, has peaks of 1.7 at 5.6 eV and 3.8 at 7.5 eV.", "The onsets share the error of HSE06's gap. In our tests on crystals other than halides to which it gave 4 to 6 eV, HSE06 missed 14 measured band gaps by 0.4 eV on average, nearly always too narrow, and 28 edges of absorption by as much, either way."]}, "run_times": {"this_property": ["HSE06 single point with band energies (20 atoms, 30 k-points, bands at 6 k-points): 25 s on 16 vCPUs (Intel Xeon).", "r²SCAN single point with independent-particle optics (20 atoms, 75 k-points, 136 bands, k·p interpolation between the k-points): 66 s on 4 vCPUs (Intel Xeon).", "r²SCAN single point with independent-particle optics (20 atoms, 75 k-points, 1 k-point for the optics, 33 empty bands): 27 s on 4 vCPUs (Intel Xeon).", "Together these used 13 vCPU-minutes."]}}